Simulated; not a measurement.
{"material": "amorphous Zr₀.₇La₀.₃O₁.₈₅ on 4H-SiC", "family": "amorphous insulators on GaN and silicon carbide", "design": {"channel": "4H-SiC", "host": "Zr", "guest": "La", "share": 0.3, "nitrogen": 0}, "what": "one periodic stack of amorphous Zr₀.₇La₀.₃O₁.₈₅ and 4H-SiC(0001), with two interfaces", "formula": "La10Zr23C120H24O73Si120", "method": "Quenched from the melt with the learned potential PET-MAD, and partly relaxed in r²SCAN with the channel's inner planes held. The barriers use this stack's line-up, HSE06 edges for the channel, and dielectric-dependent PBE0 edges for the vibrating glass. The channel is two mirrored halves, whose backs are capped with hydrogen and face each other across a gap.", "check_against_measurements": {"summary": "Barriers for holes were compared with 18 photoemission values from three groups, mostly of simple oxides on GaN. A change of insulator within one group's values was 0.63 eV off, against 1.03 eV for predicting no change, but among the metal oxides alone it was hardly better than predicting no change. Barriers for electrons failed the same check (1.6 eV off, no better than no change), and oxynitrides, the interface's own dipole and the other properties are unchecked.", "properties": {"barrier for holes": {"bar": "missed, with an error in a change of 0.63 eV, where 0.5 was allowed and predicting no change gives 1.03", "least_change_taken_as_resolved": "0.65 eV"}}, "failed": {"barrier for electrons": "an error in a change of 1.63 eV, against a bar of 0.50 and 1.60 for predicting no change"}}, "known_limit": "Against 12 measured cases on GaN and SiC, ten of this method's conduction edges were within about 0.8 eV, as often high as low. MgO's was about 3 eV too low, and that of an oxide of Al and Ti 1.5 eV too high. So a change in the barrier for electrons between insulators was no better than predicting none.", "caveats": ["By our own rule, a cell is partly crystallised if its cations' strongest Bragg peak is over half a perfect crystal's. Glassy ones have 0.15 to 0.4 of it, and some lie between.", "The hybrid's gaps of these glasses can miss those of real films by about 2 eV either way. Silica's is 9.9 eV against a measured 8.9 (Afanas'ev and Stesmans, 2000), and MgO's barriers on GaN are 2.3 eV for holes and 0.1 for electrons, against a measured 1.2 and 2.8 (Supardan and colleagues, 2019)."], "quench_ps": 13.8, "partly_crystallised": false, "strongest_bragg_peak_of_the_cations": 0.216, "barriers_ev": {"electrons": 0.364, "holes": 2.227}, "r2scan_gap_at_one_k_point_ev": 0.757, "largest_force_left_ev_angstrom": 0.347, "structure_from_learned_potential": {"lattice_angstrom": [[9.228, 5.328, 0.0], [-9.228, 5.328, 0.0], [0.0, 0.0, 44.832]], "sites_fractional": [["Si", 0.0015, 0.5022, 0.6118], ["Si", 0.1662, 0.8364, 0.6128], ["Si", 0.9945, 0.9979, 0.6134], ["Si", 0.1706, 0.332, 0.6099], ["Si", 0.3315, 0.6644, 0.6106], ["Si", 0.3305, 0.1655, 0.6108], ["Si", 0.5018, 0.4974, 0.6113], ["Si", 0.6615, 0.8248, 0.6122], ["Si", 0.5044, 0.9981, 0.6111], ["Si", 0.669, 0.3334, 0.6099], ["Si", 0.834, 0.6664, 0.613], ["Si", 0.8392, 0.173, 0.612], ["C", 0.1667, 0.6691, 0.5981], ["C", 0.3358, 0.0, 0.5982], ["C", 0.1634, 0.162, 0.5973], ["C", 0.336, 0.5001, 0.597], ["C", 0.4991, 0.8305, 0.5974], ["C", 0.4992, 0.3307, 0.5972], ["C", 0.6676, 0.6642, 0.5975], ["C", 0.8288, 0.9985, 0.5991], ["C", 0.6695, 0.1662, 0.5974], ["C", 0.8352, 0.501, 0.5975], ["C", 0.9994, 0.8341, 0.5985], ["C", 0.0039, 0.3365, 0.5972], ["Si", 0.1663, 0.6671, 0.5554], ["Si", 0.3336, 0.9998, 0.5554], ["Si", 0.1657, 0.1652, 0.5551], ["Si", 0.3339, 0.5002, 0.5549], ["Si", 0.5, 0.8329, 0.5551], ["Si", 0.4997, 0.3329, 0.5549], ["Si", 0.6671, 0.6664, 0.5553], ["Si", 0.8324, 0.9995, 0.5559], ["Si", 0.6673, 0.1664, 0.555], ["Si", 0.834, 0.5006, 0.5553], ["Si", 0.9997, 0.8335, 0.5559], ["Si", 0.0004, 0.334, 0.5551], ["C", 0.1667, 0.5, 0.5412], ["C", 0.3333, 0.8333, 0.5412], ["C", 0.1667, 1.0, 0.5412], ["C", 0.3333, 0.3333, 0.5412], ["C", 0.5, 0.6667, 0.5412], ["C", 0.5, 0.1667, 0.5412], ["C", 0.6667, 0.5, 0.5412], ["C", 0.8333, 0.8333, 0.5412], ["C", 0.6667, 1.0, 0.5412], ["C", 0.8333, 0.3333, 0.5412], ["C", 0.0, 0.6667, 0.5412], ["C", 0.0, 0.1667, 0.5412], ["Si", 0.1667, 0.5, 0.4989], ["Si", 0.3333, 0.8333, 0.4989], ["Si", 0.1667, 1.0, 0.4989], ["Si", 0.3333, 0.3333, 0.4989], ["Si", 0.5, 0.6667, 0.4989], ["Si", 0.5, 0.1667, 0.4989], ["Si", 0.6667, 0.5, 0.4989], ["Si", 0.8333, 0.8333, 0.4989], ["Si", 0.6667, 1.0, 0.4989], ["Si", 0.8333, 0.3333, 0.4989], ["Si", 0.0, 0.6667, 0.4989], ["Si", 0.0, 0.1667, 0.4989], ["C", 0.1667, 0.6667, 0.4849], ["C", 0.3333, 0.0, 0.4849], ["C", 0.1667, 0.1667, 0.4849], ["C", 0.3333, 0.5, 0.4849], ["C", 0.5, 0.8333, 0.4849], ["C", 0.5, 0.3333, 0.4849], ["C", 0.6667, 0.6667, 0.4849], ["C", 0.8333, 0.0, 0.4849], ["C", 0.6667, 0.1667, 0.4849], ["C", 0.8333, 0.5, 0.4849], ["C", 0.0, 0.8333, 0.4849], ["C", 0.0, 0.3333, 0.4849], ["Si", 0.1667, 0.6667, 0.4428], ["Si", 0.3333, 0.0, 0.4428], ["Si", 0.1667, 0.1667, 0.4428], ["Si", 0.3333, 0.5, 0.4428], ["Si", 0.5, 0.8333, 0.4428], ["Si", 0.5, 0.3333, 0.4428], ["Si", 0.6667, 0.6667, 0.4428], ["Si", 0.8333, 0.0, 0.4428], ["Si", 0.6667, 0.1667, 0.4428], ["Si", 0.8333, 0.5, 0.4428], ["Si", 0.0, 0.8333, 0.4428], ["Si", 0.0, 0.3333, 0.4428], ["C", 1.0, 0.5, 0.4289], ["C", 0.1667, 0.8333, 0.4289], ["C", 0.0, 0.0, 0.4289], ["C", 0.1667, 0.3333, 0.4289], ["C", 0.3333, 0.6667, 0.4289], ["C", 0.3333, 0.1667, 0.4289], ["C", 0.5, 0.5, 0.4289], ["C", 0.6667, 0.8333, 0.4289], ["C", 0.5, 1.0, 0.4289], ["C", 0.6667, 0.3333, 0.4289], ["C", 0.8333, 0.6667, 0.4289], ["C", 0.8333, 0.1667, 0.4289], ["Si", 1.0, 0.5, 0.3866], ["Si", 0.1667, 0.8333, 0.3866], ["Si", 0.0, 0.0, 0.3866], ["Si", 0.1667, 0.3333, 0.3866], ["Si", 0.3333, 0.6667, 0.3866], ["Si", 0.3333, 0.1667, 0.3866], ["Si", 0.5, 0.5, 0.3866], ["Si", 0.6667, 0.8333, 0.3866], ["Si", 0.5, 1.0, 0.3866], ["Si", 0.6667, 0.3333, 0.3866], ["Si", 0.8333, 0.6667, 0.3866], ["Si", 0.8333, 0.1667, 0.3866], ["C", 0.1667, 0.6667, 0.3725], ["C", 0.3333, 0.0, 0.3725], ["C", 0.1667, 0.1667, 0.3725], ["C", 0.3333, 0.5, 0.3725], ["C", 0.5, 0.8333, 0.3725], ["C", 0.5, 0.3333, 0.3725], ["C", 0.6667, 0.6667, 0.3725], ["C", 0.8333, 0.0, 0.3725], ["C", 0.6667, 0.1667, 0.3725], ["C", 0.8333, 0.5, 0.3725], ["C", 0.0, 0.8333, 0.3725], ["C", 0.0, 0.3333, 0.3725], ["H", 0.1667, 0.6667, 0.3487], ["H", 0.3333, 0.0, 0.3487], ["H", 0.1667, 0.1667, 0.3487], ["H", 0.3333, 0.5, 0.3487], ["H", 0.5, 0.8333, 0.3487], ["H", 0.5, 0.3333, 0.3487], ["H", 0.6667, 0.6667, 0.3487], ["H", 0.8333, 0.0, 0.3487], ["H", 0.6667, 0.1667, 0.3487], ["H", 0.8333, 0.5, 0.3487], ["H", 0.0, 0.8333, 0.3487], ["H", 0.0, 0.3333, 0.3487], ["Si", 0.0015, 0.5069, 0.9984], ["Si", 0.1645, 0.8394, 0.0019], ["Si", 0.0002, 0.0055, 0.0022], ["Si", 0.1675, 0.335, 0.9964], ["Si", 0.3313, 0.6695, 0.9994], ["Si", 0.3344, 0.1726, 0.9993], ["Si", 0.4983, 0.5013, 0.9974], ["Si", 0.6611, 0.8294, 0.9998], ["Si", 0.4929, 0.9954, 0.0009], ["Si", 0.6679, 0.3402, 0.9994], ["Si", 0.8335, 0.6735, 0.0014], ["Si", 0.8309, 0.1675, 0.0078], ["C", 0.1652, 0.6697, 0.0142], ["C", 0.3324, 0.0048, 0.0147], ["C", 0.1676, 0.1727, 0.0139], ["C", 0.3309, 0.5006, 0.0124], ["C", 0.4982, 0.8328, 0.0146], ["C", 0.5015, 0.3376, 0.0136], ["C", 0.6634, 0.6658, 0.0141], ["C", 0.8286, 0.9996, 0.0146], ["C", 0.6635, 0.1683, 0.0134], ["C", 0.8352, 0.5044, 0.0138], ["C", 0.9984, 0.838, 0.0157], ["C", 0.0004, 0.3363, 0.0119], ["Si", 0.1663, 0.6672, 0.056], ["Si", 0.3329, 0.0009, 0.0563], ["Si", 0.168, 0.1686, 0.0558], ["Si", 0.3332, 0.4997, 0.0551], ["Si", 0.4991, 0.8322, 0.0562], ["Si", 0.5003, 0.3348, 0.0556], ["Si", 0.6651, 0.6655, 0.056], ["Si", 0.8321, 0.999, 0.0572], ["Si", 0.6653, 0.1669, 0.0568], ["Si", 0.8338, 0.5013, 0.0559], ["Si", 1.0, 0.8339, 0.0569], ["Si", 0.0016, 0.3349, 0.0562], ["C", 0.1667, 0.5, 0.0701], ["C", 0.3333, 0.8333, 0.0701], ["C", 0.1667, 1.0, 0.0701], ["C", 0.3333, 0.3333, 0.0701], ["C", 0.5, 0.6667, 0.0701], ["C", 0.5, 0.1667, 0.0701], ["C", 0.6667, 0.5, 0.0701], ["C", 0.8333, 0.8333, 0.0701], ["C", 0.6667, 1.0, 0.0701], ["C", 0.8333, 0.3333, 0.0701], ["C", 0.0, 0.6667, 0.0701], ["C", 0.0, 0.1667, 0.0701], ["Si", 0.1667, 0.5, 0.1123], ["Si", 0.3333, 0.8333, 0.1123], ["Si", 0.1667, 1.0, 0.1123], ["Si", 0.3333, 0.3333, 0.1123], ["Si", 0.5, 0.6667, 0.1123], ["Si", 0.5, 0.1667, 0.1123], ["Si", 0.6667, 0.5, 0.1123], ["Si", 0.8333, 0.8333, 0.1123], ["Si", 0.6667, 1.0, 0.1123], ["Si", 0.8333, 0.3333, 0.1123], ["Si", 0.0, 0.6667, 0.1123], ["Si", 0.0, 0.1667, 0.1123], ["C", 0.1667, 0.6667, 0.1264], ["C", 0.3333, 0.0, 0.1264], ["C", 0.1667, 0.1667, 0.1264], ["C", 0.3333, 0.5, 0.1264], ["C", 0.5, 0.8333, 0.1264], ["C", 0.5, 0.3333, 0.1264], ["C", 0.6667, 0.6667, 0.1264], ["C", 0.8333, 0.0, 0.1264], ["C", 0.6667, 0.1667, 0.1264], ["C", 0.8333, 0.5, 0.1264], ["C", 0.0, 0.8333, 0.1264], ["C", 0.0, 0.3333, 0.1264], ["Si", 0.1667, 0.6667, 0.1685], ["Si", 0.3333, 0.0, 0.1685], ["Si", 0.1667, 0.1667, 0.1685], ["Si", 0.3333, 0.5, 0.1685], ["Si", 0.5, 0.8333, 0.1685], ["Si", 0.5, 0.3333, 0.1685], ["Si", 0.6667, 0.6667, 0.1685], ["Si", 0.8333, 0.0, 0.1685], ["Si", 0.6667, 0.1667, 0.1685], ["Si", 0.8333, 0.5, 0.1685], ["Si", 0.0, 0.8333, 0.1685], ["Si", 0.0, 0.3333, 0.1685], ["C", 1.0, 0.5, 0.1824], ["C", 0.1667, 0.8333, 0.1824], ["C", 0.0, 0.0, 0.1824], ["C", 0.1667, 0.3333, 0.1824], ["C", 0.3333, 0.6667, 0.1824], ["C", 0.3333, 0.1667, 0.1824], ["C", 0.5, 0.5, 0.1824], ["C", 0.6667, 0.8333, 0.1824], ["C", 0.5, 1.0, 0.1824], ["C", 0.6667, 0.3333, 0.1824], ["C", 0.8333, 0.6667, 0.1824], ["C", 0.8333, 0.1667, 0.1824], ["Si", 1.0, 0.5, 0.2246], ["Si", 0.1667, 0.8333, 0.2246], ["Si", 0.0, 0.0, 0.2246], ["Si", 0.1667, 0.3333, 0.2246], ["Si", 0.3333, 0.6667, 0.2246], ["Si", 0.3333, 0.1667, 0.2246], ["Si", 0.5, 0.5, 0.2246], ["Si", 0.6667, 0.8333, 0.2246], ["Si", 0.5, 1.0, 0.2246], ["Si", 0.6667, 0.3333, 0.2246], ["Si", 0.8333, 0.6667, 0.2246], ["Si", 0.8333, 0.1667, 0.2246], ["C", 0.1667, 0.6667, 0.2387], ["C", 0.3333, 0.0, 0.2387], ["C", 0.1667, 0.1667, 0.2387], ["C", 0.3333, 0.5, 0.2387], ["C", 0.5, 0.8333, 0.2387], ["C", 0.5, 0.3333, 0.2387], ["C", 0.6667, 0.6667, 0.2387], ["C", 0.8333, 0.0, 0.2387], ["C", 0.6667, 0.1667, 0.2387], ["C", 0.8333, 0.5, 0.2387], ["C", 0.0, 0.8333, 0.2387], ["C", 0.0, 0.3333, 0.2387], ["H", 0.1667, 0.6667, 0.2626], ["H", 0.3333, 0.0, 0.2626], ["H", 0.1667, 0.1667, 0.2626], ["H", 0.3333, 0.5, 0.2626], ["H", 0.5, 0.8333, 0.2626], ["H", 0.5, 0.3333, 0.2626], ["H", 0.6667, 0.6667, 0.2626], ["H", 0.8333, 0.0, 0.2626], ["H", 0.6667, 0.1667, 0.2626], ["H", 0.8333, 0.5, 0.2626], ["H", 0.0, 0.8333, 0.2626], ["H", 0.0, 0.3333, 0.2626], ["O", 0.6675, 0.3276, 0.6465], ["Zr", 0.8625, 0.4313, 0.8094], ["Zr", 0.4498, 0.5829, 0.8624], ["O", 0.6817, 0.3459, 0.9633], ["Zr", 0.7734, 0.0454, 0.8023], ["O", 0.6382, 0.7992, 0.6489], ["O", 0.2944, 0.2259, 0.7231], ["O", 0.305, 0.6169, 0.8406], ["O", 0.3323, 0.9967, 0.7966], ["Zr", 0.8357, 0.5266, 0.9351], ["O", 0.5982, 0.1193, 0.8706], ["O", 0.9274, 0.1131, 0.7675], ["O", 0.5021, 0.4953, 0.648], ["O", 0.1839, 0.3064, 0.8206], ["Zr", 0.2636, 0.0334, 0.8814], ["Zr", 0.0318, 0.3667, 0.9124], ["O", 0.8807, 0.1483, 0.8924], ["Zr", 0.4904, 0.1571, 0.6696], ["O", 0.1733, 0.3031, 0.8984], ["O", 0.5956, 0.2946, 0.7013], ["O", 0.9831, 0.9992, 0.6498], ["La", 0.1453, 0.788, 0.7773], ["O", 0.6408, 0.3127, 0.8171], ["Zr", 0.5829, 0.4712, 0.7923], ["O", 0.0012, 0.1937, 0.703], ["O", 0.8598, 0.1975, 0.6489], ["O", 0.6601, 0.8173, 0.9642], ["O", 0.8558, 0.0034, 0.8417], ["O", 0.0874, 0.5791, 0.811], ["La", 0.9013, 0.8028, 0.8419], ["O", 0.3367, 0.9271, 0.9087], ["Zr", 0.6913, 0.9782, 0.8739], ["O", 0.8322, 0.6591, 0.6492], ["O", 0.355, 0.0125, 0.7011], ["O", 0.5167, 0.5772, 0.7167], ["O", 0.3241, 0.6803, 0.9635], ["La", 0.509, 0.1845, 0.7461], ["O", 0.5179, 0.0023, 0.6485], ["O", 0.5828, 0.8792, 0.9107], ["O", 0.8097, 0.6026, 0.8027], ["O", 0.8793, 0.3919, 0.7677], ["Zr", 0.5168, 0.0843, 0.8225], ["La", 0.7481, 0.9986, 0.6829], ["O", 0.5893, 0.9441, 0.8314], ["Zr", 0.2299, 0.7533, 0.9345], ["O", 0.9873, 0.0083, 0.9668], ["Zr", 0.9153, 0.272, 0.7385], ["Zr", 0.6281, 0.7151, 0.9246], ["O", 0.1575, 0.0564, 0.915], ["O", 0.0572, 0.8701, 0.7369], ["O", 0.2587, 0.491, 0.6974], ["O", 0.6972, 0.5499, 0.91], ["Zr", 0.328, 0.3207, 0.9302], ["O", 0.33, 0.6612, 0.6477], ["Zr", 0.3243, 0.4125, 0.7336], ["La", 0.1368, 0.0479, 0.6886], ["O", 0.007, 0.5118, 0.9618], ["Zr", 0.0528, 0.3619, 0.6737], ["O", 0.3841, 0.1517, 0.8448], ["La", 0.5458, 0.7781, 0.7488], ["La", 0.2607, 0.7686, 0.6852], ["O", 0.1156, 0.0687, 0.8545], ["Zr", 0.4708, 0.624, 0.6754], ["Zr", 0.2406, 0.5179, 0.7952], ["O", 0.6392, 0.7536, 0.8665], ["O", 0.487, 0.8058, 0.6998], ["O", 0.0051, 0.5036, 0.6491], ["O", 0.3912, 0.2718, 0.7856], ["O", 0.4819, 0.9864, 0.9654], ["O", 0.1718, 0.8482, 0.6496], ["O", 0.9652, 0.4348, 0.7069], ["O", 0.841, 0.6853, 0.9649], ["Zr", 0.9987, 0.8866, 0.935], ["O", 0.329, 0.1661, 0.6484], ["O", 0.435, 0.2379, 0.9042], ["O", 0.1788, 0.3291, 0.6461], ["O", 0.0195, 0.7116, 0.9189], ["O", 0.5227, 0.4762, 0.8397], ["O", 0.4376, 0.5341, 0.9057], ["O", 0.1651, 0.3346, 0.9594], ["O", 0.7199, 0.1284, 0.7239], ["Zr", 0.1132, 0.6196, 0.8595], ["O", 0.0392, 0.401, 0.8675], ["O", 0.8323, 0.846, 0.9098], ["O", 0.1715, 0.5901, 0.9043], ["O", 0.4913, 0.499, 0.9608], ["O", 0.1487, 0.8287, 0.8576], ["O", 0.7829, 0.8719, 0.7236], ["O", 0.6282, 0.4278, 0.7541], ["O", 0.7426, 0.8416, 0.786], ["O", 0.1569, 0.848, 0.9657], ["O", 0.3075, 0.7044, 0.7699], ["La", 0.5727, 0.1248, 0.9263], ["O", 0.1532, 0.3934, 0.7586], ["Zr", 0.0273, 0.2096, 0.8552], ["Zr", 0.2347, 0.1357, 0.8129], ["Zr", 0.9168, 0.9229, 0.7574], ["O", 0.8778, 0.2445, 0.8231], ["O", 0.8976, 0.5456, 0.8541], ["O", 0.8296, 0.3603, 0.9123], ["O", 0.3398, 0.1919, 0.9635], ["La", 0.6371, 0.3755, 0.8707], ["La", 0.797, 0.4999, 0.6847], ["O", 0.6234, 0.0846, 0.7833], ["O", 0.4387, 0.5462, 0.7776], ["O", 0.0497, 0.943, 0.798]]}, "structure_after_r2scan": {"lattice_angstrom": [[9.228, 5.328, 0.0], [-9.228, 5.328, 0.0], [0.0, 0.0, 44.832]], "sites_fractional": [["Si", 0.0024, 0.501, 0.6114], ["Si", 0.1658, 0.8363, 0.613], ["Si", 0.9949, 0.9984, 0.612], ["Si", 0.1713, 0.3322, 0.6094], ["Si", 0.3355, 0.6683, 0.6096], ["Si", 0.3312, 0.1647, 0.6108], ["Si", 0.5012, 0.4982, 0.6107], ["Si", 0.6622, 0.8265, 0.6117], ["Si", 0.5016, 0.0017, 0.612], ["Si", 0.6668, 0.3335, 0.6105], ["Si", 0.8335, 0.6662, 0.6125], ["Si", 0.8387, 0.1729, 0.6123], ["C", 0.167, 0.6693, 0.5981], ["C", 0.3339, 0.9994, 0.5978], ["C", 0.1646, 0.1625, 0.5969], ["C", 0.3359, 0.5012, 0.5964], ["C", 0.5013, 0.8357, 0.5971], ["C", 0.4987, 0.3312, 0.5971], ["C", 0.6676, 0.6648, 0.5971], ["C", 0.8296, 0.9994, 0.5985], ["C", 0.6689, 0.1674, 0.5979], ["C", 0.8348, 0.5, 0.5977], ["C", 0.9994, 0.8338, 0.5982], ["C", 0.0039, 0.3357, 0.597], ["Si", 0.1664, 0.6673, 0.5555], ["Si", 0.3332, 0.9995, 0.5555], ["Si", 0.166, 0.1652, 0.555], ["Si", 0.334, 0.5003, 0.5548], ["Si", 0.5006, 0.8344, 0.5552], ["Si", 0.4996, 0.3328, 0.5551], ["Si", 0.667, 0.6664, 0.5553], ["Si", 0.8322, 0.9997, 0.5558], ["Si", 0.667, 0.1663, 0.5555], ["Si", 0.8337, 0.5001, 0.5554], ["Si", 0.9999, 0.8334, 0.5558], ["Si", 0.0003, 0.3337, 0.5551], ["C", 0.1667, 0.5, 0.5412], ["C", 0.3333, 0.8333, 0.5412], ["C", 0.1667, 1.0, 0.5412], ["C", 0.3333, 0.3333, 0.5412], ["C", 0.5, 0.6667, 0.5412], ["C", 0.5, 0.1667, 0.5412], ["C", 0.6667, 0.5, 0.5412], ["C", 0.8333, 0.8333, 0.5412], ["C", 0.6667, 1.0, 0.5412], ["C", 0.8333, 0.3333, 0.5412], ["C", 0.0, 0.6667, 0.5412], ["C", 0.0, 0.1667, 0.5412], ["Si", 0.1667, 0.5, 0.4989], ["Si", 0.3333, 0.8333, 0.4989], ["Si", 0.1667, 1.0, 0.4989], ["Si", 0.3333, 0.3333, 0.4989], ["Si", 0.5, 0.6667, 0.4989], ["Si", 0.5, 0.1667, 0.4989], ["Si", 0.6667, 0.5, 0.4989], ["Si", 0.8333, 0.8333, 0.4989], ["Si", 0.6667, 1.0, 0.4989], ["Si", 0.8333, 0.3333, 0.4989], ["Si", 0.0, 0.6667, 0.4989], ["Si", 0.0, 0.1667, 0.4989], ["C", 0.1667, 0.6667, 0.4849], ["C", 0.3333, 0.0, 0.4849], ["C", 0.1667, 0.1667, 0.4849], ["C", 0.3333, 0.5, 0.4849], ["C", 0.5, 0.8333, 0.4849], ["C", 0.5, 0.3333, 0.4849], ["C", 0.6667, 0.6667, 0.4849], ["C", 0.8333, 0.0, 0.4849], ["C", 0.6667, 0.1667, 0.4849], ["C", 0.8333, 0.5, 0.4849], ["C", 0.0, 0.8333, 0.4849], ["C", 0.0, 0.3333, 0.4849], ["Si", 0.1667, 0.6667, 0.4428], ["Si", 0.3333, 0.0, 0.4428], ["Si", 0.1667, 0.1667, 0.4428], ["Si", 0.3333, 0.5, 0.4428], ["Si", 0.5, 0.8333, 0.4428], ["Si", 0.5, 0.3333, 0.4428], ["Si", 0.6667, 0.6667, 0.4428], ["Si", 0.8333, 0.0, 0.4428], ["Si", 0.6667, 0.1667, 0.4428], ["Si", 0.8333, 0.5, 0.4428], ["Si", 0.0, 0.8333, 0.4428], ["Si", 0.0, 0.3333, 0.4428], ["C", 1.0, 0.5, 0.4289], ["C", 0.1667, 0.8333, 0.4289], ["C", 0.0, 0.0, 0.4289], ["C", 0.1667, 0.3333, 0.4289], ["C", 0.3333, 0.6667, 0.4289], ["C", 0.3333, 0.1667, 0.4289], ["C", 0.5, 0.5, 0.4289], ["C", 0.6667, 0.8333, 0.4289], ["C", 0.5, 1.0, 0.4289], ["C", 0.6667, 0.3333, 0.4289], ["C", 0.8333, 0.6667, 0.4289], ["C", 0.8333, 0.1667, 0.4289], ["Si", 1.0, 0.5, 0.3866], ["Si", 0.1667, 0.8333, 0.3866], ["Si", 0.0, 0.0, 0.3866], ["Si", 0.1667, 0.3333, 0.3866], ["Si", 0.3333, 0.6667, 0.3866], ["Si", 0.3333, 0.1667, 0.3866], ["Si", 0.5, 0.5, 0.3866], ["Si", 0.6667, 0.8333, 0.3866], ["Si", 0.5, 1.0, 0.3866], ["Si", 0.6667, 0.3333, 0.3866], ["Si", 0.8333, 0.6667, 0.3866], ["Si", 0.8333, 0.1667, 0.3866], ["C", 0.1667, 0.6667, 0.3725], ["C", 0.3333, 0.0, 0.3725], ["C", 0.1667, 0.1667, 0.3725], ["C", 0.3333, 0.5, 0.3725], ["C", 0.5, 0.8333, 0.3725], ["C", 0.5, 0.3333, 0.3725], ["C", 0.6667, 0.6667, 0.3725], ["C", 0.8333, 0.0, 0.3725], ["C", 0.6667, 0.1667, 0.3725], ["C", 0.8333, 0.5, 0.3725], ["C", 0.0, 0.8333, 0.3725], ["C", 0.0, 0.3333, 0.3725], ["H", 0.1667, 0.6667, 0.3487], ["H", 0.3333, 0.0, 0.3487], ["H", 0.1667, 0.1667, 0.3487], ["H", 0.3333, 0.5, 0.3487], ["H", 0.5, 0.8333, 0.3487], ["H", 0.5, 0.3333, 0.3487], ["H", 0.6667, 0.6667, 0.3487], ["H", 0.8333, 0.0, 0.3487], ["H", 0.6667, 0.1667, 0.3487], ["H", 0.8333, 0.5, 0.3487], ["H", 0.0, 0.8333, 0.3487], ["H", 0.0, 0.3333, 0.3487], ["Si", 0.0033, 0.5054, 0.9993], ["Si", 0.1648, 0.8361, 0.0011], ["Si", 0.0001, 0.0024, 0.001], ["Si", 0.1671, 0.3314, 0.9956], ["Si", 0.3322, 0.6676, 0.9995], ["Si", 0.3341, 0.1678, 0.9993], ["Si", 0.4983, 0.4976, 0.9982], ["Si", 0.6598, 0.827, 0.9988], ["Si", 0.4962, 0.9943, 0.0008], ["Si", 0.668, 0.3354, 0.9994], ["Si", 0.8312, 0.6698, 0.0005], ["Si", 0.8314, 0.1659, 0.0078], ["C", 0.1666, 0.6685, 0.0144], ["C", 0.3328, 0.0013, 0.0142], ["C", 0.167, 0.1692, 0.0134], ["C", 0.3308, 0.4979, 0.012], ["C", 0.4988, 0.8308, 0.0146], ["C", 0.5012, 0.3339, 0.0135], ["C", 0.6634, 0.6642, 0.0139], ["C", 0.829, 0.9974, 0.0138], ["C", 0.6645, 0.1666, 0.0141], ["C", 0.8348, 0.5024, 0.0134], ["C", 0.9977, 0.8347, 0.0148], ["C", 0.0013, 0.3344, 0.012], ["Si", 0.1667, 0.6673, 0.0561], ["Si", 0.3329, 1.0, 0.056], ["Si", 0.1677, 0.1679, 0.0555], ["Si", 0.3329, 0.4989, 0.055], ["Si", 0.4993, 0.8319, 0.0561], ["Si", 0.5004, 0.334, 0.0556], ["Si", 0.6651, 0.6655, 0.0558], ["Si", 0.8319, 0.9984, 0.0568], ["Si", 0.6656, 0.1666, 0.0569], ["Si", 0.8336, 0.5011, 0.0558], ["Si", 0.9998, 0.8334, 0.0564], ["Si", 0.0015, 0.3341, 0.0562], ["C", 0.1667, 0.5, 0.0701], ["C", 0.3333, 0.8333, 0.0701], ["C", 0.1667, 1.0, 0.0701], ["C", 0.3333, 0.3333, 0.0701], ["C", 0.5, 0.6667, 0.0701], ["C", 0.5, 0.1667, 0.0701], ["C", 0.6667, 0.5, 0.0701], ["C", 0.8333, 0.8333, 0.0701], ["C", 0.6667, 1.0, 0.0701], ["C", 0.8333, 0.3333, 0.0701], ["C", 0.0, 0.6667, 0.0701], ["C", 0.0, 0.1667, 0.0701], ["Si", 0.1667, 0.5, 0.1123], ["Si", 0.3333, 0.8333, 0.1123], ["Si", 0.1667, 1.0, 0.1123], ["Si", 0.3333, 0.3333, 0.1123], ["Si", 0.5, 0.6667, 0.1123], ["Si", 0.5, 0.1667, 0.1123], ["Si", 0.6667, 0.5, 0.1123], ["Si", 0.8333, 0.8333, 0.1123], ["Si", 0.6667, 1.0, 0.1123], ["Si", 0.8333, 0.3333, 0.1123], ["Si", 0.0, 0.6667, 0.1123], ["Si", 0.0, 0.1667, 0.1123], ["C", 0.1667, 0.6667, 0.1264], ["C", 0.3333, 0.0, 0.1264], ["C", 0.1667, 0.1667, 0.1264], ["C", 0.3333, 0.5, 0.1264], ["C", 0.5, 0.8333, 0.1264], ["C", 0.5, 0.3333, 0.1264], ["C", 0.6667, 0.6667, 0.1264], ["C", 0.8333, 0.0, 0.1264], ["C", 0.6667, 0.1667, 0.1264], ["C", 0.8333, 0.5, 0.1264], ["C", 0.0, 0.8333, 0.1264], ["C", 0.0, 0.3333, 0.1264], ["Si", 0.1667, 0.6667, 0.1685], ["Si", 0.3333, 0.0, 0.1685], ["Si", 0.1667, 0.1667, 0.1685], ["Si", 0.3333, 0.5, 0.1685], ["Si", 0.5, 0.8333, 0.1685], ["Si", 0.5, 0.3333, 0.1685], ["Si", 0.6667, 0.6667, 0.1685], ["Si", 0.8333, 0.0, 0.1685], ["Si", 0.6667, 0.1667, 0.1685], ["Si", 0.8333, 0.5, 0.1685], ["Si", 0.0, 0.8333, 0.1685], ["Si", 0.0, 0.3333, 0.1685], ["C", 1.0, 0.5, 0.1824], ["C", 0.1667, 0.8333, 0.1824], ["C", 0.0, 0.0, 0.1824], ["C", 0.1667, 0.3333, 0.1824], ["C", 0.3333, 0.6667, 0.1824], ["C", 0.3333, 0.1667, 0.1824], ["C", 0.5, 0.5, 0.1824], ["C", 0.6667, 0.8333, 0.1824], ["C", 0.5, 1.0, 0.1824], ["C", 0.6667, 0.3333, 0.1824], ["C", 0.8333, 0.6667, 0.1824], ["C", 0.8333, 0.1667, 0.1824], ["Si", 1.0, 0.5, 0.2246], ["Si", 0.1667, 0.8333, 0.2246], ["Si", 0.0, 0.0, 0.2246], ["Si", 0.1667, 0.3333, 0.2246], ["Si", 0.3333, 0.6667, 0.2246], ["Si", 0.3333, 0.1667, 0.2246], ["Si", 0.5, 0.5, 0.2246], ["Si", 0.6667, 0.8333, 0.2246], ["Si", 0.5, 1.0, 0.2246], ["Si", 0.6667, 0.3333, 0.2246], ["Si", 0.8333, 0.6667, 0.2246], ["Si", 0.8333, 0.1667, 0.2246], ["C", 0.1667, 0.6667, 0.2387], ["C", 0.3333, 0.0, 0.2387], ["C", 0.1667, 0.1667, 0.2387], ["C", 0.3333, 0.5, 0.2387], ["C", 0.5, 0.8333, 0.2387], ["C", 0.5, 0.3333, 0.2387], ["C", 0.6667, 0.6667, 0.2387], ["C", 0.8333, 0.0, 0.2387], ["C", 0.6667, 0.1667, 0.2387], ["C", 0.8333, 0.5, 0.2387], ["C", 0.0, 0.8333, 0.2387], ["C", 0.0, 0.3333, 0.2387], ["H", 0.1667, 0.6667, 0.2626], ["H", 0.3333, 0.0, 0.2626], ["H", 0.1667, 0.1667, 0.2626], ["H", 0.3333, 0.5, 0.2626], ["H", 0.5, 0.8333, 0.2626], ["H", 0.5, 0.3333, 0.2626], ["H", 0.6667, 0.6667, 0.2626], ["H", 0.8333, 0.0, 0.2626], ["H", 0.6667, 0.1667, 0.2626], ["H", 0.8333, 0.5, 0.2626], ["H", 0.0, 0.8333, 0.2626], ["H", 0.0, 0.3333, 0.2626], ["O", 0.6605, 0.3294, 0.6472], ["Zr", 0.8777, 0.4053, 0.8094], ["Zr", 0.4819, 0.592, 0.864], ["O", 0.685, 0.3365, 0.9632], ["Zr", 0.7944, 0.0184, 0.8035], ["O", 0.6433, 0.8033, 0.6481], ["O", 0.3483, 0.2368, 0.7082], ["O", 0.321, 0.5957, 0.8414], ["O", 0.3592, 0.9886, 0.7969], ["Zr", 0.8454, 0.5116, 0.9361], ["O", 0.597, 0.1139, 0.8714], ["O", 0.9529, 0.0962, 0.7687], ["O", 0.499, 0.4948, 0.6473], ["O", 0.1896, 0.2825, 0.8202], ["Zr", 0.282, 0.0144, 0.8807], ["Zr", 0.0308, 0.3397, 0.9116], ["O", 0.8811, 0.1224, 0.8939], ["Zr", 0.4944, 0.1764, 0.6751], ["O", 0.1716, 0.2727, 0.8977], ["O", 0.6452, 0.3001, 0.7039], ["O", 0.9825, 0.9985, 0.6486], ["La", 0.1804, 0.7834, 0.7749], ["O", 0.647, 0.2875, 0.8139], ["Zr", 0.5985, 0.4579, 0.7961], ["O", 0.0254, 0.1929, 0.7017], ["O", 0.8589, 0.1945, 0.6488], ["O", 0.6541, 0.81, 0.9629], ["O", 0.8879, 0.988, 0.842], ["O", 0.1008, 0.5527, 0.8088], ["La", 0.9255, 0.7741, 0.8395], ["O", 0.3493, 0.9065, 0.9096], ["Zr", 0.7298, 0.927, 0.8762], ["O", 0.8338, 0.6589, 0.6486], ["O", 0.4077, 0.0179, 0.707], ["O", 0.5121, 0.5615, 0.7176], ["O", 0.3263, 0.6754, 0.9635], ["La", 0.5869, 0.1782, 0.7481], ["O", 0.5024, 0.0109, 0.6495], ["O", 0.5518, 0.7658, 0.8981], ["O", 0.815, 0.5755, 0.8016], ["O", 0.8656, 0.3518, 0.7673], ["Zr", 0.5389, 0.0617, 0.8258], ["La", 0.7629, 0.9973, 0.6821], ["O", 0.6203, 0.928, 0.8373], ["Zr", 0.2239, 0.734, 0.9342], ["O", 0.9886, 0.001, 0.9654], ["Zr", 0.9551, 0.2631, 0.7392], ["Zr", 0.624, 0.6653, 0.9295], ["O", 0.1614, 0.0298, 0.9132], ["O", 0.0829, 0.8586, 0.7349], ["O", 0.2616, 0.5293, 0.6928], ["O", 0.705, 0.5333, 0.9109], ["Zr", 0.3242, 0.2951, 0.9287], ["O", 0.3462, 0.6746, 0.646], ["Zr", 0.3878, 0.3744, 0.7403], ["La", 0.1358, 0.0429, 0.6856], ["O", 0.0136, 0.5136, 0.9627], ["Zr", 0.0742, 0.3754, 0.6745], ["O", 0.4009, 0.1359, 0.844], ["La", 0.5633, 0.763, 0.749], ["La", 0.2951, 0.7921, 0.6843], ["O", 0.139, 0.05, 0.8539], ["Zr", 0.4696, 0.6197, 0.6759], ["Zr", 0.2638, 0.499, 0.7941], ["O", 0.6937, 0.7249, 0.8555], ["O", 0.5182, 0.809, 0.7004], ["O", 0.0078, 0.4988, 0.6488], ["O", 0.3734, 0.2508, 0.7798], ["O", 0.5008, 0.9886, 0.9654], ["O", 0.1694, 0.8468, 0.65], ["O", 0.9715, 0.4182, 0.7092], ["O", 0.8293, 0.6746, 0.9634], ["Zr", 0.9968, 0.8747, 0.9341], ["O", 0.3297, 0.1594, 0.6479], ["O", 0.4385, 0.2168, 0.9044], ["O", 0.1826, 0.328, 0.6454], ["O", 0.0166, 0.6997, 0.9181], ["O", 0.5167, 0.4479, 0.8404], ["O", 0.4461, 0.4908, 0.9043], ["O", 0.1637, 0.3258, 0.9583], ["O", 0.7547, 0.1159, 0.7275], ["Zr", 0.1313, 0.597, 0.8585], ["O", 0.0452, 0.3765, 0.8672], ["O", 0.8221, 0.8341, 0.9096], ["O", 0.1664, 0.5675, 0.9047], ["O", 0.4965, 0.4922, 0.9613], ["O", 0.1747, 0.8077, 0.8573], ["O", 0.8175, 0.8675, 0.721], ["O", 0.6005, 0.4158, 0.7536], ["O", 0.766, 0.8242, 0.7844], ["O", 0.1543, 0.8375, 0.9647], ["O", 0.3276, 0.6864, 0.7694], ["La", 0.5841, 0.1202, 0.9255], ["O", 0.1955, 0.3761, 0.7571], ["Zr", 0.0532, 0.1941, 0.8549], ["Zr", 0.2531, 0.1131, 0.8118], ["Zr", 0.9387, 0.907, 0.756], ["O", 0.8849, 0.2224, 0.8223], ["O", 0.9139, 0.5286, 0.8522], ["O", 0.8362, 0.3453, 0.9131], ["O", 0.3374, 0.1788, 0.9634], ["La", 0.6389, 0.3609, 0.87], ["La", 0.8267, 0.5071, 0.6832], ["O", 0.6284, 0.0298, 0.7854], ["O", 0.4699, 0.5456, 0.783], ["O", 0.0733, 0.9212, 0.7966]]}, "definitions": "The barrier for holes is the channel's valence edge less the insulator's, and that for electrons is the insulator's conduction edge less the channel's. By our own rule, the glass's valence edge passes over one filled level for every 20 anions, which in oxides usually puts it 0.2 to 0.7 eV under the highest, and with nitrogen can put it further. Its conduction edge passes over up to as many empty levels that are spread over fewer than ten atoms.", "run_times": ["r²SCAN and HSE06 on the channel's crystal (8 atoms): 8 s on 16 vCPUs (Intel Xeon).", "melt, quench and vibrations of the glass with PET-MAD, 6 runs (97 atoms): 1,274 to 2,112 s each on 4 vCPUs (AMD EPYC, Intel Xeon).", "r²SCAN relaxation of the glass in the DFT code, 6 runs (97 atoms): 145 to 419 s each on 16 vCPUs (AMD EPYC).", "levels of the glass in the DFT code, once with HSE06 and twice with dielectric-dependent PBE0, 6 runs (97 atoms): 240 to 477 s each on 16 vCPUs (AMD EPYC, Intel Xeon).", "melt and quench of the insulator on the channel with PET-MAD, 10 runs (274 atoms): 1,024 to 1,807 s each on 16 vCPUs (AMD EPYC).", "r²SCAN relaxation of the stack in the DFT code, 10 runs (370 atoms): 224 to 749 s each on 16 vCPUs (AMD EPYC, Intel Xeon)."]}